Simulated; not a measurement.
{"formula": "MgAl2O4", "space_group": "R3m", "property": "orbital make-up of the electronic states", "method": {"name": "r²SCAN, with Löwdin's projections of the states", "program": "our DFT code", "known_error": "In our tests on 61 crystals, our DFT code and VASP agreed within 0.05 eV on a centre and 1 point on a share nine times in ten, but another choice of orbitals often changes a share by 10 to 60% of itself, and typically moves a centre by 0.1 eV, or by 0.3 for an early metal's d and 0.7 for a metal's p."}, "notes": ["Our DFT code projects the states on free atoms' orbitals, made orthogonal by Löwdin's method, and our own script averages over energy, so counts and shares are approximate.", "A shell's centre is the mean energy of the middle 80% of its filled states, over all its element's atoms, and its marks are the means around their 10% and 90% points. Its count includes its share of the bonds, so a formally empty shell has one too.", "What a shell has below the lowest energy that is counted, as in the 2s bands of N, O and F, is left out, so its count can be short.", "Energies are from the valence-band top, and states are counted down to −12 eV. A shell may have gaps between its marks, so its centre is a mean and needn't be a level. Weight in a distant band can pull a mark far out, and the centre too.", "The shares of the highest filled and the lowest empty state are means over any states that are degenerate with them. Those within 0.3 eV can differ, since a flatter band nearby can outweigh that state.", "The remaining notes are on the crystal's structure and ground state.", "The gap in r²SCAN is typically 20 to 30% too narrow, by our tests."], "caution": "Some of these results are doubtful; see the notes after them.", "structure": {"cell": {"a": 5.701, "c": 56.127}, "sites": [["Mg", "3a", 0, 0, 0], ["Mg", "3a", 0, 0, 0.0605], ["Mg", "3a", 0, 0, 0.1549], ["Mg", "3a", 0, 0, 0.3114], ["Mg", "3a", 0, 0, 0.4046], ["Mg", "3a", 0, 0, 0.561], ["Mg", "3a", 0, 0, 0.8106], ["Mg", "3a", 0, 0, 0.9051], ["Al", "3a", 0, 0, 0.2496], ["Al", "3a", 0, 0, 0.5002], ["Al", "3a", 0, 0, 0.656], ["Al", "3a", 0, 0, 0.7504], ["Al", "9b", 0.1623, 0.8377, 0.1138], ["Al", "9b", 0.1621, 0.8379, 0.8639], ["Al", "9b", 0.1639, 0.8361, 0.3637], ["Al", "9b", 0.1642, 0.8358, 0.6142], ["O", "3a", 0, 0, 0.0953], ["O", "3a", 0, 0, 0.2165], ["O", "3a", 0, 0, 0.3453], ["O", "3a", 0, 0, 0.4669], ["O", "3a", 0, 0, 0.5961], ["O", "3a", 0, 0, 0.7176], ["O", "3a", 0, 0, 0.8454], ["O", "3a", 0, 0, 0.9637], ["O", "9b", 0.1463, 0.8537, 0.6774], ["O", "9b", 0.1604, 0.8396, 0.1782], ["O", "9b", 0.1597, 0.8403, 0.4282], ["O", "9b", 0.1634, 0.8366, 0.9281], ["O", "9b", 0.1793, 0.8207, 0.048], ["O", "9b", 0.1803, 0.8197, 0.5487], ["O", "9b", 0.1804, 0.8196, 0.7985], ["O", "9b", 0.1857, 0.8143, 0.3003]], "relaxed_in": "r²SCAN", "starting_structure": "a calculated one from the Materials Project"}, "values": {"filled_shells": {"Al 3p": {"electrons_per_atom": 0.7, "centre_eV": -3.74, "lower_mark_eV": -5.4, "upper_mark_eV": -1.8}, "O 2p": {"electrons_per_atom": 5.3, "centre_eV": -2.54, "lower_mark_eV": -5.1, "upper_mark_eV": -0.7}}, "shares_within_0.3_eV_of_the_valence_band_top_percent": {"O 2p": 98, "the rest": 2}, "shares_within_0.3_eV_of_the_conduction_band_bottom_percent": {"Al 3p": 5, "O 2p": 4, "the rest": 91}, "shares_of_the_highest_filled_state_percent": {"O 2p": 98, "the rest": 1}, "shares_of_the_lowest_empty_state_percent": {"Al 3p": 3, "O 2p": 1, "the rest": 96}}, "ground_state": {"method": "r²SCAN", "program": "our DFT code", "energy_above_hull_meV_per_atom": 31, "magnetic_order": "none"}, "notes_on_the_results": {"notes": ["The rest of the states lies in shells that aren't named, such as most elements' outer s, or in no orbital, as between the atoms. At the conduction-band bottom it is so large that the named shells are a poor description. Most metals' empty p shells aren't projected on, so their neighbours' counts and shares take in part of that weight.", "The remaining notes are on the crystal's structure and ground state.", "The crystal lies 31 meV per atom above another structure of this formula, a measured one (COD 9005807) in space group Fd-3m."]}, "run_times": {"this_property": ["Our DFT code, r²SCAN single point with density of states (56 atoms, 5×5×5 k-mesh, 11×11×11 k-mesh for the density of states): 6.3 min on 16 vCPUs (Intel Xeon)."]}}